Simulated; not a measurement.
{"material": "amorphous Ge₃₁Sb₃₀Se₂₅Te₁₄", "family": "infrared chalcogenide glasses", "design": {"base": "Ge", "second": "Se", "second_percent": 25, "third": "Te", "third_percent": 14, "fourth": "Sb", "fourth_percent": 30}, "nominal_atomic_percent": {"Ge": 31.0, "Sb": 30.0, "Se": 25.0, "Te": 14.0}, "method": "One cell of this glass, which learned potentials quenched from the melt and DFT then relaxed. One cell's values scatter about the glass's. The melts were cooled under a load, which was chosen to bring six trial glasses near their measured densities. So fast a quench leaves more disorder than a real glass has, and the composition may really crystallise or unmix. VASP then calculated the cells in r²SCAN+rVV10 at one k-point, without spin. A cell counts as relaxed if no force is over 0.15 eV/Å. A learned potential proposes how the ions follow a strain or a field, and directions in which it slides are pinned. That can leave one cell's modulus a fifth too high. The moduli are Voigt's averages, an upper bound. Neighbours are counted within 0.4 Å of the sum of their covalent radii but not across four-membered rings, and their means are over the atoms. The mean bond length averages each kind of bond's median. The formation energy is from the elements' crystals and molecules, whose runs had their own cutoff and k-meshes, with no correction. The electrons' responses are plain r²SCAN's. The spectrum is of independent electrons on a finer mesh, with the empty bands raised by HSE06's shift. Tauc's line is fitted where α is 100,000 to 400,000 per cm. The index is at 1550 nm, from that spectrum alone. The index leaves out the defects' absorption, below the Tauc gap or under 0.25 eV in r²SCAN. A nearly gapless cell's index can be a fifth from the others'.", "check_against_measurements": {"summary": "Against measurements on chalcogenide films and glasses, this method's mean error, and its root-mean-square error in a change, were: density 3% low and 4% (32 cases, and 1 with no value); Young's modulus 14% low and 20% (32 cases); index 7% high and 11% (18 cases); dielectric constant κ 4% high and 24% (8 cases, and 2 with no value); Tauc gap 22% low and 29% (27 cases). Over amorphous materials of all sorts, they were 1% high and 2% for 50 bond lengths, and 1% high and 13% for 53 coordination numbers. Between like materials the Tauc gap did no better than predicting no change. There were too few cases to judge dielectric constant κ. No formation energy or thermal conductivity was compared.", "properties": {"density": {"bar": "met", "least_change_taken_as_resolved": "10%"}, "Young's modulus": {"bar": "missed, with an error in a change of 20%, against a bar of 13% and 44% for predicting no change", "least_change_taken_as_resolved": "22%"}, "refractive index": {"bar": "missed, with an error in a change of 11%, against a bar of 3.5% and 22% for predicting no change", "least_change_taken_as_resolved": "13%"}, "mean bond length": {"bar": "missed, with an error in a change of 2.7% among films, against a bar of 2% and 22% for predicting no change", "least_change_taken_as_resolved": "4%"}, "mean coordination number": {"bar": "missed, with an error in a change of 13% (15% among films), against a bar of 10% and 69% for predicting no change", "least_change_taken_as_resolved": "17%"}}, "failed": {"Tauc gap, between like materials": "an error in a change of 29%, against a bar of 9% and 24% for predicting no change"}}, "atoms_in_the_cell": {"Ge": 31, "Sb": 30, "Se": 25, "Te": 14}, "density_g_per_cm3": 5.502, "youngs_modulus_gpa": 31.585, "mean_coordination": 2.98, "mean_bond_length_angstrom": 2.672, "formation_energy_ev_per_atom": -0.005, "bulk_modulus_gpa": 25.178, "shear_modulus_gpa": 12.234, "failures": [], "structure_from_the_learned_potential": {"cubic_cell_side_angstrom": 14.258, "positions_angstrom": {"Ge": [[3.934, 2.426, 1.577], [0.16, 7.214, 13.23], [11.768, 2.48, 8.834], [1.934, 7.117, 11.508], [12.471, 12.389, 5.499], [11.815, 11.33, 0.386], [0.062, 7.874, 2.479], [0.906, 9.66, 4.188], [8.164, 9.56, 8.105], [5.804, 11.681, 11.952], [9.854, 1.127, 9.548], [11.166, 9.591, 10.284], [0.757, 11.8, 2.763], [1.639, 13.477, 5.868], [4.315, 13.976, 9.766], [8.943, 4.168, 6.897], [0.593, 5.519, 8.51], [8.126, 2.066, 8.017], [13.562, 9.739, 7.482], [8.585, 10.181, 13.978], [12.893, 12.2, 7.974], [12.519, 8.89, 13.413], [12.081, 5.105, 1.524], [3.758, 13.593, 4.539], [1.487, 4.579, 1.45], [7.252, 5.974, 7.335], [5.43, 7.924, 14.017], [4.964, 1.256, 3.494], [12.411, 13.219, 10.902], [13.263, 3.396, 5.029], [10.234, 12.779, 4.421]], "Sb": [[5.279, 10.98, 2.231], [8.36, 2.16, 1.158], [12.31, 1.237, 0.166], [7.064, 14.141, 2.577], [7.34, 13.959, 7.022], [6.071, 2.849, 9.525], [2.028, 3.271, 8.4], [14.038, 2.628, 10.263], [10.869, 4.97, 8.612], [0.727, 13.918, 8.389], [4.259, 5.169, 5.404], [6.396, 7.183, 5.122], [10.149, 12.974, 8.31], [5.283, 5.066, 13.456], [4.9, 5.238, 8.299], [9.914, 4.549, 4.391], [4.387, 9.213, 5.977], [5.405, 2.065, 13.586], [3.288, 1.268, 11.765], [5.742, 11.806, 4.977], [4.109, 5.102, 1.841], [11.229, 3.127, 12.473], [7.424, 4.391, 2.83], [8.769, 0.757, 4.731], [6.188, 3.033, 5.013], [2.653, 11.906, 9.275], [8.772, 1.745, 11.944], [9.953, 9.438, 3.317], [5.829, 7.813, 10.352], [1.616, 11.732, 11.993]], "Se": [[2.875, 12.868, 2.352], [10.148, 12.155, 2.092], [0.286, 14.004, 11.838], [0.482, 5.635, 3.372], [13.666, 5.216, 10.559], [13.088, 10.797, 11.018], [10.772, 1.774, 2.179], [7.36, 8.32, 12.567], [1.528, 2.179, 1.582], [7.328, 12.248, 13.759], [14.013, 4.87, 13.98], [6.539, 13.484, 10.397], [9.017, 10.894, 5.283], [5.771, 9.905, 8.878], [9.264, 11.142, 10.083], [12.054, 7.639, 1.43], [10.783, 7.966, 11.954], [11.417, 8.64, 8.178], [14.054, 12.328, 0.66], [7.919, 4.074, 11.026], [1.833, 11.048, 6.122], [12.733, 9.984, 5.013], [14.083, 13.656, 4.16], [8.304, 7.241, 9.177], [1.601, 8.11, 0.653]], "Te": [[1.699, 7.855, 8.968], [3.669, 8.848, 3.233], [9.865, 7.227, 5.239], [1.825, 7.476, 5.894], [7.434, 8.951, 1.967], [3.667, 9.009, 12.162], [12.912, 5.631, 6.673], [9.988, 5.057, 14.05], [4.535, 0.817, 7.378], [11.978, 1.421, 6.49], [3.762, 13.155, 13.257], [3.021, 4.762, 11.828], [1.554, 2.716, 5.712], [10.793, 13.442, 13.144]]}}, "structure_relaxed_by_dft": {"cubic_cell_side_angstrom": 14.288, "positions_angstrom": {"Ge": [[3.792, 2.438, 1.631], [0.237, 7.083, 13.198], [11.755, 2.506, 8.928], [2.048, 7.217, 11.488], [12.42, 12.41, 5.493], [11.822, 11.366, 0.296], [14.231, 7.87, 2.425], [0.841, 9.594, 4.206], [8.235, 9.664, 8.211], [5.988, 11.639, 11.994], [9.847, 1.109, 9.599], [11.326, 9.815, 10.334], [0.705, 11.763, 2.75], [1.704, 13.411, 5.844], [4.406, 13.806, 9.664], [8.919, 4.18, 6.941], [0.579, 5.531, 8.568], [8.161, 2.005, 7.991], [13.612, 9.718, 7.514], [8.779, 9.967, 13.979], [12.956, 12.2, 7.983], [12.823, 8.984, 13.333], [11.986, 5.137, 1.299], [3.793, 13.524, 4.425], [1.207, 4.478, 1.699], [7.191, 5.984, 7.409], [5.504, 8.1, 14.102], [4.964, 1.231, 3.443], [12.776, 13.578, 10.96], [13.259, 3.327, 5.113], [10.216, 12.825, 4.344]], "Sb": [[5.418, 10.942, 2.219], [8.285, 2.32, 1.07], [12.362, 1.375, 0.09], [7.072, 14.249, 2.381], [7.383, 13.894, 6.901], [5.99, 2.686, 9.472], [1.909, 3.167, 8.556], [13.945, 2.729, 10.464], [10.869, 5.013, 8.634], [0.827, 13.921, 8.37], [4.184, 5.11, 5.421], [6.311, 7.136, 5.161], [10.299, 13.026, 8.339], [4.803, 5.367, 13.853], [4.788, 5.135, 8.371], [9.874, 4.558, 4.403], [4.333, 9.195, 5.996], [5.547, 2.542, 13.741], [3.694, 1.393, 11.523], [5.755, 11.734, 4.995], [3.761, 5.075, 2.223], [11.071, 3.136, 12.39], [7.411, 4.532, 2.825], [8.687, 0.793, 4.602], [6.216, 3.043, 4.963], [2.602, 11.825, 9.403], [8.756, 1.446, 12.06], [10.043, 9.377, 3.337], [5.809, 7.841, 10.374], [1.816, 12.005, 12.249]], "Se": [[2.842, 12.782, 2.269], [10.134, 12.038, 2.051], [0.585, 0.006, 12.16], [14.169, 5.579, 3.386], [13.588, 5.322, 10.594], [13.316, 11.04, 10.909], [10.834, 1.819, 2.098], [7.43, 8.18, 12.563], [1.356, 2.094, 1.831], [7.609, 12.091, 13.755], [14.116, 4.737, 13.971], [6.662, 13.357, 10.3], [9.113, 10.835, 5.276], [5.837, 10.007, 9.002], [9.408, 11.293, 10.23], [12.069, 7.72, 1.189], [10.986, 8.145, 11.959], [11.373, 8.795, 8.229], [13.959, 12.483, 0.72], [7.481, 3.731, 11.393], [1.778, 11.012, 6.127], [12.737, 9.964, 5.065], [14.124, 13.642, 4.192], [8.268, 7.286, 9.21], [1.62, 7.909, 0.717]], "Te": [[1.73, 7.881, 8.953], [3.664, 8.916, 3.207], [9.823, 7.216, 5.34], [1.762, 7.413, 5.728], [7.497, 8.855, 1.973], [3.729, 9.142, 12.216], [12.904, 5.604, 6.726], [9.852, 5.171, 13.851], [4.651, 0.682, 7.282], [11.925, 1.426, 6.553], [4.112, 13.409, 13.246], [3.458, 5.003, 11.469], [1.514, 2.672, 5.83], [10.945, 13.533, 13.063]]}}, "run_times": ["melt and quench on a learned NEP in LAMMPS, and an anneal on PET-MAD-S 1.6, 6 runs (100 atoms): 834 to 1,157 s each on 4 vCPUs (AMD EPYC, Intel Xeon).", "r²SCAN+rVV10 relaxation in VASP, 6 runs (100 atoms): 504 to 1,378 s each on 16 vCPUs (AMD EPYC, Intel Xeon).", "r²SCAN response to a field in VASP, with no result: 4,007 s on 16 vCPUs (Intel Xeon).", "r²SCAN+rVV10 elastic constants in VASP, 6 runs (100 atoms): 630 to 2,066 s each on 16 vCPUs (AMD EPYC, Intel Xeon).", "HSE06 levels in VASP, 4 runs (100 atoms): 175 to 234 s each on 16 vCPUs (AMD EPYC, Intel Xeon).", "r²SCAN optical spectrum in VASP, 4 runs (100 atoms): 401 to 526 s each on 16 vCPUs (AMD EPYC, Intel Xeon).", "r²SCAN response to a field in VASP, 3 runs (100 atoms): 1,900 to 5,016 s each on 16 vCPUs (AMD EPYC, Intel Xeon).", "r²SCAN+rVV10 force constants in VASP, 2 runs (100 atoms): 736 to 824 s each on 16 vCPUs (AMD EPYC, Intel Xeon)."]}